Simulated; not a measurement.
{"formula": "Ba2Mg4ZnGa3", "space_group": "P-4m2", "property": "relaxed structure and formation energy", "method": {"name": "r²SCAN", "program": "dft", "known_error": "On alloys and other crystals with few anions or none in our tests, it missed measured formation enthalpies by 0.05 eV per atom and volumes by 1.5% on average. Its competing phases and elements may have used any of our builds. Put on one zero, their energies agreed within 0.13 meV per atom in nine of ten, but about one magnetic run in fifty ended in another state."}, "notes": ["A learned potential took the relaxation's first steps, and DFT finished it. No distortion of lower symmetry was looked for, except any that an order of spins or orbitals brings, so the crystal may be unstable against one.", "The hull is built from a list of measured and predicted phases of these elements, in the same method. Most of those were relaxed by a learned potential and then loosely by DFT, which in a few left the potential's cell as it was.", "The states at the Fermi level are averaged over about 0.1 eV.", "A label such as Mg1 counts that element's sites, in the structure's order.", "Our list of phases has no other structure of this formula, so none was compared."], "values": {"formation_energy_eV_per_atom": -0.264, "energy_above_hull_meV_per_atom": 74, "cohesive_energy_eV_per_atom": 2.35, "band_gap_eV": 0.0, "states_at_fermi_level_per_eV_per_atom": 0.68, "unenhanced_sommerfeld_coefficient_mJ_per_K2_per_mol_of_atoms": 1.59, "density_g_per_cm3": 4.1, "volume_Å3_per_atom": 26.19, "magnetic_order": "none", "dimensions_of_bonding": 3, "is_polar": false, "nearest_neighbours_Å": {"Mg–Ga": 2.77, "Mg–Zn": 2.77, "Ba–Ga": 3.67}, "neighbours": {"Ba": "6 Ga (4 at 3.67 and 2 at 3.68 Å), 2 Zn at 3.68 Å and 8 Mg (4 at 3.68 and 4 at 3.75 Å)", "Mg1 and Mg2": "4 Ga at 2.84 Å, 4 Mg at 3.40 Å and 4 Ba at 3.75 Å [distorted cuboctahedron]", "Mg3": "2 Zn at 2.77 Å, 3 Ga (2 at 2.77 and 1 at 2.78 Å) and 4 Ba at 3.68 Å", "Zn": "4 Mg at 2.77 Å, 4 Ga at 3.40 Å and 4 Ba at 3.68 Å", "Ga1": "4 Mg at 2.77 Å, 4 Zn at 3.40 Å and 4 Ba at 3.68 Å", "Ga2": "5 Mg (1 at 2.78 and 4 at 2.84 Å) and 4 Ba at 3.67 Å"}, "lowest_mixture_of_other_formulas": [{"formula": "BaMg2Ga2", "space_group": "I4/mmm", "share_of_atoms": 0.582, "formation_energy_eV_per_atom": -0.389, "structure_is_from": "OQMD"}, {"formula": "BaMgGa", "space_group": "P4/nmm", "share_of_atoms": 0.201, "formation_energy_eV_per_atom": -0.372, "structure_is_from": "OQMD"}, {"formula": "BaMg4Zn9", "space_group": "I4/mcm", "share_of_atoms": 0.134, "formation_energy_eV_per_atom": -0.204, "structure_is_by_analogy": true}, {"formula": "BaMg9Zn2", "space_group": "I4_1/amd", "share_of_atoms": 0.082, "formation_energy_eV_per_atom": -0.113, "structure_is_from": "Alexandria"}], "energy_above_that_mixture_meV_per_atom": 74}, "structure": {"cell": {"a": 4.809, "c": 11.322}, "sites": [["Ba", "2g", 0, 0.5, 0.2542], ["Mg", "1a", 0, 0, 0], ["Mg", "1b", 0.5, 0.5, 0], ["Mg", "2g", 0, 0.5, 0.6211], ["Zn", "1c", 0.5, 0.5, 0.5], ["Ga", "1d", 0, 0, 0.5], ["Ga", "2g", 0, 0.5, 0.8667]], "relaxed_in": "r²SCAN", "before_relaxation": {"source": "a calculated one from the Alexandria database", "space_group": "P-4m2", "cell": {"a": 4.871, "c": 11.209}, "sites": [["Ba", "2g", 0, 0.5, 0.2548], ["Mg", "1a", 0, 0, 0], ["Mg", "1b", 0.5, 0.5, 0], ["Mg", "2g", 0, 0.5, 0.6215], ["Zn", "1c", 0.5, 0.5, 0.5], ["Ga", "1d", 0, 0, 0.5], ["Ga", "2g", 0, 0.5, 0.8677]]}}, "notes_on_the_results": {"notes": ["The formation energy is relative to bcc Ba, hcp Mg, hcp Zn and α-Ga.", "No moments survive from a start with parallel spins."]}, "run_times": {"relaxation_and_ground_state": ["The learned potential PET-MAD, first guess at the structure, which DFT may not use (10 atoms): 15 s on 4 vCPUs (AMD EPYC).", "r²SCAN single point, 4 runs (10 atoms): from 11 s (128 k-points, light settings) to 39 s (32 k-points, spin-polarised) on 4 vCPUs (AMD EPYC), summing to 1.8 min.", "r²SCAN relaxation (10 atoms, 144 k-points, 4 steps): 11 s on 16 vCPUs (AMD EPYC).", "r²SCAN single point with band energies (10 atoms, 192 k-points, bands at 104 k-points): 16 s on 16 vCPUs (AMD EPYC).", "Together these used 15 vCPU-minutes."]}}